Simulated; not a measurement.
{"formula": "TmTe3", "space_group": "Cmcm", "property": "orbital make-up of the electronic states", "method": {"name": "r²SCAN+rVV10, with Löwdin's projections of the states", "program": "our DFT code", "known_error": "In our tests on 61 crystals, our DFT code and VASP agreed within 0.05 eV on a centre and 1 point on a share nine times in ten, but another choice of orbitals often changes a share by 10 to 60% of itself, and typically moves a centre by 0.1 eV, or by 0.3 for an early metal's d and 0.7 for a metal's p."}, "notes": ["Our DFT code projects the states on free atoms' orbitals, made orthogonal by Löwdin's method, and our own script averages over energy, so counts and shares are approximate.", "A shell's centre is the mean energy of the middle 80% of its filled states, over all its element's atoms, and its marks are the means around their 10% and 90% points. Its count includes its share of the bonds, so a formally empty shell has one too.", "Energies are from the Fermi level, and states are counted down to −17 eV. A shell may have gaps between its marks, so its centre is a mean and needn't be a level. Weight in a distant band can pull a mark far out, and the centre too.", "Densities of states are of both spins, and are converged to about 5%, except beside narrow peaks and in dips. Those at the Fermi level are averaged over about 0.1 eV, so beside a steep edge they take in its tail.", "The rest of the states lies in shells that aren't named, such as most elements' outer s, or in no orbital, as between the atoms. Most metals' empty p shells aren't projected on, so their neighbours' counts and shares take in part of that weight.", "The d shell of Tm is wide enough to take in part of the neighbours' states, so its weight in the filled states and at the Fermi level can be too high.", "These states are calculated without spin–orbit coupling, which would split Te 5p.", "The remaining notes are on the crystal's structure and ground state.", "Tm is calculated as trivalent, with its 4f electrons held in the core, so their moment and levels are left out. Its PAW file is pslibrary's, regenerated with an added f projector that was set by agreement with VASP.", "The ground state's values with spin–orbit coupling are our DFT code's without it, plus the changes that VASP finds in r²SCAN, since our DFT code can't add it with our PAW files that hold 4f electrons in the core."], "values": {"filled_shells": {"Tm 5d": {"electrons_per_atom": 2.0, "centre_eV": null, "lower_mark_eV": null, "upper_mark_eV": -0.9}, "Te 5s": {"electrons_per_atom": 1.8, "centre_eV": -11.25, "lower_mark_eV": -13.2, "upper_mark_eV": -7.0}, "Te 5p": {"electrons_per_atom": 4.3, "centre_eV": -2.9, "lower_mark_eV": -5.9, "upper_mark_eV": -0.8}}, "states_at_the_fermi_level_per_eV_per_atom": 0.2, "mean_states_per_eV_per_atom_in_ranges_from_the_fermi_level": {"−1.5 to 0 eV": 0.62, "−0.3 to 0 eV": 0.28, "0 to 0.3 eV": 0.19, "0 to 1.5 eV": 0.18}, "shares_at_the_fermi_level_percent": {"Te 5p": 85, "Te 5s": 6, "Tm 5d": 5, "the rest": 4}, "states_at_the_fermi_level_per_eV_per_atom_of_its_element": {"Tm 5d": 0.036, "Te 5s": 0.017, "Te 5p": 0.22}}, "structure": {"cell": {"a": 4.236, "b": 25.43, "c": 4.345}, "sites": [["Tm", "4c", 0, 0.1707, 0.25], ["Te", "4c", 0, 0.2939, 0.25], ["Te", "4c", 0, 0.5735, 0.25], ["Te", "4c", 0, 0.9264, 0.25]], "relaxed_in": "r²SCAN+rVV10", "starting_structure": "a measured one from the Crystallography Open Database"}, "ground_state": {"method": "r²SCAN+rVV10", "program": "our DFT code", "energy_above_hull_meV_per_atom": 3, "magnetic_order_without_4f_moments": "none"}, "notes_on_the_results": {"notes": ["Part of Tm 5d lies far down, among the s bands, which pull its lower mark down to −10.2 eV, and can pull its centre too, which comes out at −3.10 eV, so neither is given as a value.", "Within 1.5 eV of the Fermi level the density of states, per eV and atom and averaged over about 0.1 eV, is highest (1.10) at −1.45 eV. Within 1.5 eV of the Fermi level it is lowest (0.17) at +0.75 eV."]}, "run_times": {"this_property": ["Our DFT code, r²SCAN+rVV10 single point with density of states (8 atoms, 648 k-points, 3,840-point k-mesh for the density of states): 60 s on 16 vCPUs (AMD EPYC)."]}}